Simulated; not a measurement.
{"formula": "Y3Co8Ga", "space_group": "R3m", "property": "Bader charges", "method": {"name": "r²SCAN, with Bader's analysis of the density", "program": "our DFT code", "known_error": "In our tests on over 100 crystals, our DFT code's and VASP's mean charges of an element differed by 0.01 e in the median, and by about 0.3 e at most, in perchlorates, where our DFT code's match a calculation with all the electrons."}, "notes": ["Sites are numbered by element in the order of the structure's list, and are given only where an element's atoms differ by 0.05 e or more.", "A Bader charge is not an oxidation state: in a salt it's usually smaller, and in an alloy it also counts how the atoms share the space.", "Our own script averages the atoms' charges, and gives any maximum of the density on a bond between two like atoms of a non-metal or metalloid to those atoms.", "Electrons between the atoms, as in an electride, count as an atom's unless the density has a maximum there.", "The remaining notes are on the crystal's structure and ground state.", "r²SCAN puts the magnetic metals Cr, Fe and Co too low in energy beside many of their compounds, so one that has been made can seem unstable, most of all where that element is among its competing phases.", "r²SCAN can give a metal moments that are too large, or that the real one lacks, and can choose the wrong order."], "structure": {"cell": {"a": 5.026, "c": 24.379}, "sites": [["Y", "3a", 0, 0, 0], ["Y", "3a", 0, 0, 0.1288], ["Y", "3a", 0, 0, 0.5106], ["Co", "3a", 0, 0, 0.3135], ["Co", "3a", 0, 0, 0.8153], ["Co", "9b", 0.1616, 0.8384, 0.9013], ["Co", "9b", 0.1672, 0.8328, 0.3968], ["Ga", "3a", 0, 0, 0.6333]], "relaxed_in": "r²SCAN", "starting_structure": "a calculated one from the Alexandria database"}, "values": {"mean_charges_e": {"Y": 1.5, "Co": -0.54, "Ga": -0.19}, "charges_of_unlike_sites_e": {"Y1": 1.53, "Y2": 1.48, "Y3": 1.48, "Co1": -0.37, "Co2": -0.68, "Co3": -0.51, "Co4": -0.58}, "mean_basin_volumes_Å3": {"Y": 14.1, "Co": 14.8, "Ga": 16.9}}, "ground_state": {"method": "r²SCAN", "program": "our DFT code", "energy_above_hull_meV_per_atom": 114, "magnetic_order": "ferromagnetic"}, "run_times": {"this_property": ["Our DFT code, r²SCAN single point with Bader charges (12 atoms, 512 k-points, spin-polarised): 41 s on 16 vCPUs (AMD EPYC)."]}}